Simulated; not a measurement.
{"formula": "RbAg2TaTe4", "space_group": "Ama2", "property": "relaxed structure and formation energy", "method": {"name": "r²SCAN+rVV10", "program": "dft"}, "notes": ["A learned potential took the relaxation's first steps, and DFT finished it. No distortion of lower symmetry was looked for, except any that an order of spins or orbitals brings, so the crystal may be unstable against one.", "The values with spin–orbit coupling rest on a further run, with no atom moved. All the others leave it out.", "The hull is built from a list of measured and predicted phases of these elements, in the same method. Most of those were relaxed by a learned potential and then loosely by DFT, which in a few left the potential's cell as it was.", "In our tests the cohesive energies of 22 transition metals missed by 0.4 eV per atom on average, and a compound carries its elements' errors in proportion.", "A label such as Ag1 counts that element's sites, in the structure's order.", "The formation energy is relative to bcc Rb, fcc Ag, bcc Ta and trigonal Te.", "Our list of phases has no other structure of this formula, so none was compared.", "r²SCAN+rVV10 puts Cu's and Ag's filled d levels too high, so such a compound's gap is typically 0.6 to 1.1 eV too narrow, and can close."], "structure": {"cell": {"a": 8.44, "b": 20.82, "c": 6.293}, "sites": [["Rb", "4b", 0.25, 0.1846, 0], ["Ag", "4a", 0, 0, 0.2642], ["Ag", "4b", 0.25, 0.3859, 0.2325], ["Ta", "4b", 0.25, 0.3901, 0.7326], ["Te", "4b", 0.25, 0.2838, 0.5104], ["Te", "4b", 0.25, 0.4945, 0.4809], ["Te", "8c", 0.0103, 0.1165, 0.468]], "relaxed_in": "r²SCAN+rVV10", "before_relaxation": {"source": "a guess, made by putting other elements into another crystal's structure, and relaxing or resizing it with learned potentials", "space_group": "Ama2", "cell": {"a": 8.51, "b": 21.262, "c": 6.378}, "sites": [["Rb", "4b", 0.25, 0.1839, 0], ["Ag", "4a", 0, 0, 0.275], ["Ag", "4b", 0.25, 0.3854, 0.2376], ["Ta", "4b", 0.25, 0.3895, 0.737], ["Te", "4b", 0.25, 0.2853, 0.5152], ["Te", "4b", 0.25, 0.4918, 0.4911], ["Te", "8c", 0.0085, 0.1162, 0.4705]]}}, "values": {"formation_energy_eV_per_atom": -0.481, "energy_above_hull_meV_per_atom": 5, "cohesive_energy_eV_per_atom": 3.67, "band_gap_eV": 1.37, "gap_is_direct": false, "least_direct_gap_eV": 1.38, "density_g_per_cm3": 5.96, "volume_Å3_per_atom": 34.56, "magnetic_order": "none", "formation_energy_with_spin_orbit_eV_per_atom": -0.478, "band_gap_with_spin_orbit_eV": 1.33, "least_direct_gap_with_spin_orbit_eV": 1.34, "dimensions_of_bonding": 3, "is_polar": true, "nearest_neighbours_Å": {"Ta–Te": 2.62, "Ag–Te": 2.74, "Rb–Te": 3.71}, "neighbours": {"Rb": "9 Te at 3.71 to 4.27 Å [2 more Te at 4.69 Å]", "Ag1 and Ag2": "4 Te at 2.74 to 2.76 Å and 2 Ta at 3.12 to 3.15 Å [AgTe₄ tetrahedron, angles 100 to 124°]", "Ta": "4 Te (1 at 2.62, 2 at 2.65 and 1 at 2.69 Å) and 4 Ag (2 at 3.12 and 2 at 3.15 Å) [TaTe₄ tetrahedron, angles 105 to 112°]", "Te1": "1 Ta at 2.62 Å, 1 Ag at 2.75 Å (Ta–Te–Ag 72°) and 4 Rb (1 at 3.71, 1 at 3.82 and 2 at 4.27 Å)", "Te2": "1 Ta at 2.69 Å, 3 Ag (1 at 2.75 and 2 at 2.76 Å) and 1 Rb at 3.96 Å", "Te3": "1 Ta at 2.65 Å, 2 Ag at 2.74 and 2.76 Å and 2 Rb at 3.84 and 4.16 Å"}, "lowest_mixture_of_other_formulas": [{"formula": "RbAg3Te2", "space_group": "C2/m", "share_of_atoms": 0.45, "formation_energy_eV_per_atom": -0.451, "structure_is_from": "the Materials Project"}, {"formula": "TaTe2", "space_group": "C2/m", "share_of_atoms": 0.225, "formation_energy_eV_per_atom": -0.428, "structure_is_from": "the Materials Project"}, {"formula": "Rb2AgTaTe4", "space_group": "Fddd", "share_of_atoms": 0.2, "formation_energy_eV_per_atom": -0.747, "structure_is_from": "our own calculations"}, {"formula": "TaTe4", "space_group": "P4/ncc", "share_of_atoms": 0.125, "formation_energy_eV_per_atom": -0.297, "structure_is_from": "the Materials Project"}], "energy_above_that_mixture_meV_per_atom": 5}, "notes_on_the_results": {"notes": ["Through its 4 Te, Ag1 shares edges with 2 Ta, and corners with 6 Ag (Ag–Te–Ag 99 to 114°). Through its 4 Te, Ag2 shares edges with 2 Ta, and corners with 4 Ag (Ag–Te–Ag 104 to 114°). Through its 4 Te, Ta shares edges with 4 Ag. That count leaves out Rb.", "The relaxed crystal is itself among the listed phases, one built by analogy with a form of RbCu₂TaTe₄.", "No moments survive from a start with parallel spins.", "The band gap is indirect, from the zone-boundary point k = (0, 0.5, 0.5) to a point near k = (0, 0, 0.44). At their nearest, the two edges' k-points lie 0.16 Å⁻¹ apart. The least direct gap lies at the zone-boundary point k = (0, 0.5, 0.5). Here k is in the reciprocal axes of the conventional cell."], "on_the_method": {"known_error": "On compounds with a large volume per atom in our tests, it missed measured formation enthalpies by 0.06 eV per atom and volumes by 1.7% on average. Its competing phases and elements may have used any of our builds. Put on one zero, their energies agreed within 0.13 meV per atom in nine of ten, but about one magnetic run in fifty ended in another state."}}, "run_times": {"relaxation_and_ground_state": ["The learned potential PET-MAD, first guess at the structure, which DFT may not use (16 atoms): 14 s on 4 vCPUs (AMD EPYC).", "r²SCAN+rVV10 single point, 2 runs (16 atoms): 55 s (20 k-points) and 1.8 min (24 k-points, spin-polarised) on 4 vCPUs (Intel Xeon).", "r²SCAN+rVV10 single point (16 atoms, 72 k-points): 16 s on 16 vCPUs (Intel Xeon).", "r²SCAN+rVV10 relaxation (16 atoms, 24 k-points, 8 steps): 58 s on 16 vCPUs (Intel Xeon).", "r²SCAN+rVV10 single point with band energies, 2 runs (16 atoms, 24 k-points): 17 s (bands at 27 k-points) and 26 s (bands at 49 k-points) on 16 vCPUs (Intel Xeon).", "r²SCAN+rVV10+SOC single point with band energies (16 atoms, 20 k-points, bands at 11 k-points): 60 s on 16 vCPUs (Intel Xeon).", "Together these used 59 vCPU-minutes."]}}